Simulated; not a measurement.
{"formula": "Y2Pt2Al3", "space_group": "C2/m", "property": "plasma frequency and Fermi velocity", "method": {"name": "r²SCAN", "program": "The DFT code and BoltzTraP2 26.3.1", "known_error": "In our tests on 28 metals, its plasma frequencies missed the measured ones by 13% in the median and were mostly too high, most of all in the magnets Fe and FeSn, at 1.7 and 2.6 times the measured."}, "notes": ["BoltzTraP2 interpolated the bands from 1102 irreducible k-points. The sums over the Fermi surface are at 300 K, without spin–orbit coupling. The plasma frequency is Drude's, unscreened. All electrons are taken to have one mean free path λ, which isn't calculated. Correlations that make electrons heavier are left out.", "These are the figures of the magnetic order that is given, and can change much with that order."], "caution": "The crystal's structure or ground state is in some doubt; see the notes after the results.", "values": {"plasma_frequency_eV": 3.93, "rms_fermi_velocity_1e5_m_per_s": 4.7, "resistivity_times_mean_free_path_1e-16_ohm_m2": 17.3, "lowest_plasma_frequency_eV": 3.06, "highest_plasma_frequency_eV": 4.85, "resistivity_times_mean_free_path_along_best_axis_1e-16_ohm_m2": 12.7, "resistivity_times_mean_free_path_along_worst_axis_1e-16_ohm_m2": 24.1, "spin_polarisation_of_current_percent": 11}, "structure": {"cell": {"a": 10.407, "b": 4.182, "c": 6.962, "beta": 115.93}, "sites": [["Y", "4i", 0.3564, 0, 0.2228], ["Pt", "4i", 0.3603, 0, 0.7865], ["Al", "2a", 0, 0, 0], ["Al", "4i", 0.1355, 0, 0.4383]], "relaxed_in": "r²SCAN", "starting_structure": "a calculated one from the Alexandria database"}, "ground_state": {"method": "r²SCAN", "program": "dft", "energy_above_hull_meV_per_atom": 67, "magnetic_order": "ferromagnetic", "kind_of_order_is_decided_in_this_method": false}, "notes_on_the_results": {"notes": ["The plasma frequency is 4.85 eV along b, 3.68 at 8° from a and 3.06 at 8° from the normal to the ab plane, with a root mean square of 3.93.", "The resistivity times λ is 12.7 × 10⁻¹⁶ Ω m² along b, 18.7 at 4° from a and 24.1 at 4° from the normal to the ab plane, with a harmonic mean of 17.3.", "The mean plasma frequency is 2.93 eV for the majority spin and 2.63 eV for the minority spin, which add in squares. In these sums the two spins have 0.30 and 0.22 states per eV and atom, with root-mean-square velocities of 4.59 and 4.85 × 10⁵ m/s. With one relaxation time, the current's spin polarisation is 11%, in favour of the majority spin.", "The remaining notes are on the crystal's structure and ground state.", "The magnetic order is undecided, since the lowest states are too close to rank with confidence. DFT often gives a metal weak moments that the real one lacks, so this one's may not be real."]}, "run_times": {"this_property": ["r²SCAN single point with band energies, 6 runs (7 atoms, 672 k-points, spin-polarised): from 19 s (bands at 320 k-points) to 29 s (bands at 551 k-points) on 16 vCPUs (AMD EPYC), summing to 2.3 min.", "BoltzTraP2, band interpolation and Boltzmann transport, 3 runs (7 atoms, 9 bands): from 8 s (144 irreducible k-points) to 11 s (1,102 irreducible k-points) on 4 vCPUs (AMD EPYC), summing to 30 s.", "Together these used 39 vCPU-minutes."]}}